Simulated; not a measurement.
{"formula": "Sr2NpN3", "space_group": "Cmc2_1", "property": "magnetic ordering temperature, exchange couplings and magnons", "method": {"name": "r²SCAN fit to collinear orders' energies, with a classical Monte Carlo", "program": "The DFT code and UppASD 6.0.2", "known_error": "Our tests had too few crystals with such spins to give its error."}, "notes": ["These values belong to the calculated collinear order, which may well not be the real one, and another order would have others.", "The couplings are from the energies of collinear orders, with the relaxed crystal held. 13 runs were made, in cells of up to 24 atoms. The k-meshes have 48 to 120 points.", "The Curie–Weiss temperature is much rougher than an ordering temperature, and can have the wrong sign where couplings compete.", "With the same couplings, quantum spins S would have mean-field and Curie–Weiss temperatures (S + 1)/S times as large as these classical ones.", "The remaining notes are on the crystal's structure and ground state.", "A partly filled 5f shell has several states in r²SCAN, and a calculation can end in one that is up to 0.1 eV per atom above the lowest, with another gap and another ranking of the magnetic orders.", "The ground state's moments on neptunium are the spins alone, without the orbital moments that spin–orbit coupling brings. The real moments on neptunium, and their order, may be quite different, or they may vanish.", "r²SCAN puts the filled 5f levels of neptunium too high and the empty ones too low, so the real gap may be much wider than r²SCAN's.", "With spin–orbit coupling a gap in r²SCAN is usually too narrow, so it needn't be nearer the real one than the gap without.", "r²SCAN can choose the wrong magnetic order, or give one to a crystal that really has none."], "caution": "Some of these results are doubtful; see the notes after them.", "values": {"neel_temperature_K": null}, "structure": {"cell": {"a": 14.684, "b": 5.353, "c": 5.333}, "sites": [["Sr", "8b", 0.1641, 0.2517, 0], ["Np", "4a", 0, 0.2315, 0.4937], ["N", "4a", 0, 0.1882, 0.0678], ["N", "8b", 0.1388, 0.2511, 0.4989]], "relaxed_in": "r²SCAN", "starting_structure": "a calculated one from the Open Quantum Materials Database"}, "ground_state": {"method": "r²SCAN", "program": "dft", "energy_above_hull_meV_per_atom": 26, "magnetic_order": "antiferromagnetic", "kind_of_order_is_decided_in_this_method": false}, "notes_on_the_results": {"notes": ["Because of the f moments of Np, none of the figures below is given as a value.", "They are fitted to E = −Σ J e·e over pairs of unit vectors, so a positive J favours parallel spins. There are 5 couplings, out to 7.8 Å, which take in those of longer bonds. The fit misses the energies by 0.20 meV per spin, where those energies span 23 meV per spin. The spins are Np 2.0 μB, by the orders' net moments. Spin–orbit coupling is left out, and the functional describes the f moments of Np badly, so what follows may be far from the truth.", "The chief couplings in meV, each with the first atom's number of such neighbours and how their spins lie: Np–Np +1.9 (2 at 3.64 Å, parallel), +8.2 (2 at 3.92 Å, parallel), +0.7 (2 at 5.33 Å, parallel), +3.1 (2 at 5.35 Å, parallel), −0.11 (4 at 7.81 Å, opposed).", "All of one atom's couplings add up to: Np +28.3 meV. In such a sum each counts as positive where it favours this order. In the model, parallel spins lie 0.45 meV per spin above this order, with the structure held.", "In the model this order is stable against every small turn, so no spiral, canting or other order lies lower.", "In a classical Monte Carlo (UppASD) it orders at 61 K, against 110 K in mean field. In one direction its order has next to no stiffness, since its layers or chains are hardly coupled or since couplings cancel, and a lone layer or chain of such spins never quite orders. So the Monte Carlo's figure is only an estimate: the temperature at which the order spreads across the finite sample that was simulated, or across one of its layers. Whether and where the real crystal orders would depend on its anisotropy and on quantum fluctuations, which are left out. The Curie–Weiss temperature is +106 K for these classical spins.", "Magnons, by UppASD's linear spin-wave theory without anisotropy: their band is 46 meV wide, and long waves travel at 1.7 km/s in the fastest direction and 0.49 in the slowest.", "The remaining notes are on the crystal's structure and ground state.", "The crystal lies 26 meV per atom above another structure of this formula, one built by analogy with a form of Sr₂PaN₃, in space group C2/c.", "The magnetic order is undecided, since the lowest states are too close to rank with confidence."]}, "run_times": {"this_property": ["r²SCAN single point, 12 runs (spin-polarised): from 27 s (24 atoms, 50 k-points) to 2.9 min (24 atoms, 48 k-points) on 16 vCPUs, summing to 16 min.", "r²SCAN single point (12 atoms, 120 k-points, spin-polarised): 2.4 min on 4 vCPUs (Intel Xeon).", "UppASD, classical Heisenberg Monte Carlo temperature scan with the model's ground state and spin waves (4 spins and 24 couplings per cell, supercells of some thousands of spins): 26 s on 16 vCPUs (Intel Xeon).", "Together these used 4.5 vCPU-hours."]}}